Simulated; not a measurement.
{"formula": "CaSn2GeTe4", "space_group": "P2/m", "property": "infrared spectrum", "method": {"name": "r²SCAN+rVV10, from the harmonic vibrations at Γ and the Born charges, with the response to a field in r²SCAN", "program": "dft", "known_error": "In our tests of r²SCAN on 200 measured infrared and Raman lines of 41 crystals, half of the frequencies were within 1.6% and nine in ten within 7%, soft ones worst, but no intensity was compared with a measurement."}, "notes": ["By symmetry, the optical modes are 4Ag + 2Bg, seen in Raman spectra alone; and 5Au + 10Bu, seen in infrared spectra alone.", "Only a few kinds of bond are examined in naming a mode's motion, so it may also stretch others.", "The lines are at their harmonic, transverse frequencies, and a negative one is imaginary. Stability away from Γ wasn't calculated. Intensities are areas, averaged over directions and for a mole of the formula as it's written. A relative one has the largest as 100, and is null where symmetry forbids the line. Brackets give the direction of the field that is absorbed. Only the main shares of the kinetic energy are given.", "The remaining notes are on the crystal's structure and ground state.", "The ground state's two gaps alone don't show whether spin–orbit coupling has inverted the bands.", "With spin–orbit coupling a gap in r²SCAN+rVV10 is usually too narrow, unless the bands are inverted, so it needn't be nearer the real one than the gap without."], "caution": "Some of these results are doubtful; see the notes after them.", "values": {"infrared_active_lines": 15, "strongest_line_cm-1": null, "as_calculated_for_the_unstable_structure": {"strongest_line_cm-1": null, "its_intensity_km_per_mol": null, "total_intensity_km_per_mol": 7652, "highest_polar_longitudinal_frequency_cm-1": 199, "lines": [{"frequency_cm-1": -77, "symmetry": "Au (∥ b)", "relative_intensity": 100, "raman_active": false, "kinetic_energy": "Ge 49%, Te 31%, Sn 19%"}, {"frequency_cm-1": -76, "symmetry": "Bu (⊥ b)", "relative_intensity": 94, "raman_active": false, "kinetic_energy": "Ge 43%, Te 32%, Sn 24%"}, {"frequency_cm-1": -73, "symmetry": "Bu (⊥ b)", "relative_intensity": 92, "raman_active": false, "kinetic_energy": "Ge 35%, Te 33%, Sn 32%"}, {"frequency_cm-1": 44, "symmetry": "Au (∥ b)", "relative_intensity": 2, "raman_active": false, "kinetic_energy": "Te 58%, Sn 36%"}, {"frequency_cm-1": 45, "symmetry": "Bu (⊥ b)", "relative_intensity": 1, "raman_active": false, "kinetic_energy": "Te 64%, Sn 28%"}, {"frequency_cm-1": 60, "symmetry": "Bu (⊥ b)", "relative_intensity": 2, "raman_active": false, "kinetic_energy": "Te 50%, Sn 45%"}, {"frequency_cm-1": 72, "symmetry": "Bu (⊥ b)", "relative_intensity": 3, "raman_active": false, "kinetic_energy": "Sn 56%, Ge 30%"}, {"frequency_cm-1": 74, "symmetry": "Au (∥ b)", "relative_intensity": 2, "raman_active": false, "kinetic_energy": "Sn 58%, Ge 35%"}, {"frequency_cm-1": 78, "symmetry": "Au (∥ b)", "relative_intensity": 8, "raman_active": false, "kinetic_energy": "Sn 59%, Te 31%"}, {"frequency_cm-1": 79, "symmetry": "Bu (⊥ b)", "relative_intensity": 4, "raman_active": false, "kinetic_energy": "Sn 46%, Te 31%, Ge 17%"}, {"frequency_cm-1": 88, "symmetry": "Ag", "relative_intensity": null, "raman_active": true, "kinetic_energy": "Te 100%"}, {"frequency_cm-1": 92, "symmetry": "Bg", "relative_intensity": null, "raman_active": true, "kinetic_energy": "Te 100%"}, {"frequency_cm-1": 100, "symmetry": "Ag", "relative_intensity": null, "raman_active": true, "kinetic_energy": "Te 100%"}, {"frequency_cm-1": 106, "symmetry": "Bg", "relative_intensity": null, "raman_active": true, "kinetic_energy": "Te 100%"}, {"frequency_cm-1": 109, "symmetry": "Ag", "relative_intensity": null, "raman_active": true, "kinetic_energy": "Te 100%"}, {"frequency_cm-1": 121, "symmetry": "Ag", "relative_intensity": null, "raman_active": true, "kinetic_energy": "Te 100%"}, {"frequency_cm-1": 128, "symmetry": "Bu (⊥ b)", "relative_intensity": 7, "raman_active": false, "kinetic_energy": "Sn 54%, Te 28%, Ge 16%"}, {"frequency_cm-1": 133, "symmetry": "Bu (⊥ b)", "relative_intensity": 7, "raman_active": false, "kinetic_energy": "Sn 49%, Ge 31%, Te 19%"}, {"frequency_cm-1": 173, "symmetry": "Au (∥ b)", "relative_intensity": 11, "raman_active": false, "kinetic_energy": "Ca 85%", "motion": "stretches Ca–Te"}, {"frequency_cm-1": 181, "symmetry": "Bu (⊥ b)", "relative_intensity": 9, "raman_active": false, "kinetic_energy": "Ca 83%", "motion": "stretches Ca–Te"}, {"frequency_cm-1": 192, "symmetry": "Bu (⊥ b)", "relative_intensity": 9, "raman_active": false, "kinetic_energy": "Ca 86%", "motion": "stretches Ca–Te"}]}}, "structure": {"cell": {"a": 7.672, "b": 4.413, "c": 7.689, "beta": 109.41}, "sites": [["Ca", "1a", 0, 0, 0], ["Sn", "1e", 0.5, 0.5, 0], ["Sn", "1g", 0.5, 0, 0.5], ["Ge", "1f", 0, 0.5, 0.5], ["Te", "2m", 0.238, 0, 0.7386], ["Te", "2n", 0.2428, 0.5, 0.2552]], "relaxed_in": "r²SCAN+rVV10", "starting_structure": "a calculated one from the Alexandria database"}, "ground_state": {"method": "r²SCAN+rVV10", "program": "dft", "energy_above_hull_meV_per_atom": 60, "magnetic_order": "none"}, "notes_on_the_results": {"notes": ["The mode at 77i cm⁻¹ would give the strongest line if its frequency were real. The second strongest line, at 76i cm⁻¹, is 94% as strong as the strongest, so a small error could make them change places. No line or strength counts as a value, since the structure is unstable.", "The Born charges, as means over directions and each element's atoms, are 2.21 for Ca, 5.71 for Sn, 8.05 for Ge and −5.42 for Te. A line's dipole needn't follow from the mean Born charges, since their principal values run from 3.28 to 8.17 for Sn and from −7.20 to −3.61 for Te.", "An imaginary frequency means that in r²SCAN+rVV10 the crystal would distort along that vibration. Moving the atoms along the vibration at 77i cm⁻¹ would lower the space group to P2.", "Spin–orbit coupling more than halves the gap in r²SCAN+rVV10, so these values, which leave it out, may be far off.", "The remaining notes are on the crystal's structure and ground state.", "In r²SCAN+rVV10, a gap as narrow as this crystal's is often half the real one, or less."]}, "run_times": {"this_property": ["r²SCAN+rVV10 finite-difference Γ-point phonons with their ground state (8 atoms, 144 k-points): 4.8 min on 16 vCPUs (Intel Xeon).", "r²SCAN DFPT permittivity and Born charges with their ground state (8 atoms, 144 k-points, 2,240-point non-uniform k-mesh for the field's response in a reduced basis): 35 min on 16 vCPUs (Intel Xeon).", "Together these used 11 vCPU-hours."]}}